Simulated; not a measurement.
{"formula": "C11H9Br3Cu2N2O2", "space_group": "P-1", "property": "effective masses", "method": {"name": "r²SCAN+rVV10 without spin–orbit coupling or phonons, as the bare bands' conductivity masses, averaged over each edge's carriers at 300 K", "program": "The DFT code and BoltzTraP2 26.3.1"}, "notes": ["A carrier's mass is the harmonic mean over directions.", "The distance to the next band is the least at one k-point, among the states within 0.1 eV of the edge.", "A density-of-states mass is that of one band with both spins which would hold as many carriers.", "The moments are held in their order, which a real crystal may have lost at 300 K. Another order, even of nearly the same energy, can halve or double a heavy mass.", "Values are capped at 50 mₑ. A heavier mass is only rough, and the interpolation's noise can make it far too light.", "Coordinates of k are in the reciprocal axes of the conventional cell.", "The remaining notes are on the crystal's structure and ground state.", "r²SCAN binds monovalent Cu in oxides too weakly against divalent Cu and the metal, by about 0.1 eV for each Cu atom in our test against measurement. So it makes Cu₂O unstable against CuO and Cu, though the real one is stable. r²SCAN binds monovalent Cu in halides too weakly against divalent Cu and the metal, by 0.3 to 0.5 eV for each Cu atom in our tests against measurement. So it makes the real CuCl, CuBr and CuI unstable, and halides with less Cu too stable.", "Without a U, the gap in r²SCAN+rVV10 of a compound with moments on an open d shell can be several times too narrow.", "r²SCAN+rVV10 can choose the wrong magnetic order, or give one to a crystal that really has none."], "caution": "Some of these results are doubtful; see the notes after them.", "structure": {"cell": {"a": 8.773, "b": 9.596, "c": 10.014, "alpha": 73.37, "beta": 70.52, "gamma": 63.53}, "sites": [["N", "2i", 0.0791, 0.2625, 0.3442], ["N", "2i", 0.3821, 0.8765, 0.867], ["H", "2i", 0.0708, 0.2911, 0.68], ["H", "2i", 0.0824, 0.7335, 0.0807], ["H", "2i", 0.1749, 0.6998, 0.6413], ["H", "2i", 0.1761, 0.9546, 0.0389], ["H", "2i", 0.2395, 0.532, 0.3119], ["H", "2i", 0.2522, 0.5269, 0.921], ["H", "2i", 0.2849, 0.4074, 0.6564], ["H", "2i", 0.4961, 0.5625, 0.7175], ["H", "2i", 0.5023, 0.1293, 0.4976], ["Cu", "2i", 0.1729, 0.0315, 0.3589], ["Cu", "2i", 0.4657, 0.0481, 0.8206], ["C", "2i", 0.0283, 0.4168, 0.6758], ["C", "2i", 0.0888, 0.6421, 0.6527], ["C", "2i", 0.1477, 0.4808, 0.6621], ["C", "2i", 0.1456, 0.4839, 0.3205], ["C", "2i", 0.1957, 0.3227, 0.3318], ["C", "2i", 0.1953, 0.7386, 0.9957], ["C", "2i", 0.2454, 0.8628, 0.9726], ["C", "2i", 0.2883, 0.6258, 0.906], ["C", "2i", 0.3796, 0.2009, 0.3443], ["C", "2i", 0.4268, 0.6434, 0.7941], ["C", "2i", 0.472, 0.7695, 0.7782], ["O", "2i", 0.3904, 0.0499, 0.3488], ["O", "2i", 0.3951, 0.2142, 0.4751], ["Br", "2i", 0.0746, 0.9995, 0.6582], ["Br", "2i", 0.2665, 0.1968, 0.0018], ["Br", "2i", 0.3799, 0.7719, 0.2956]], "relaxed_in": "r²SCAN+rVV10", "starting_structure": "a measured one from the Crystallography Open Database"}, "values": {"electron_mass_mₑ": 10, "electron_masses_by_direction_mₑ": {"at 3° from b": 5.5, "at 6° from the normal to the bc plane": 12, "at 16° from c": 39}, "electron_density_of_states_mass_mₑ": 4.4, "effective_density_of_conduction_states_at_300_K_per_cm3": 2.3e+20, "conduction_bottom_at": "Γ", "distance_to_the_next_conduction_band_of_its_spin_eV": 0.01, "distance_to_the_conduction_bottom_of_the_other_spin_eV": 1.71, "hole_mass_mₑ": 32, "hole_masses_by_direction_mₑ": {"at 3° from [10−1]": 14, "at 8° from b": "over 50", "at 16° from [1−11]": "over 50"}, "hole_density_of_states_mass_mₑ": 9.9, "effective_density_of_valence_states_at_300_K_per_cm3": 7.8e+20, "valence_top_at": "zone-boundary point k = (0.5, 0, 0)", "distance_to_the_next_valence_band_of_its_spin_eV": 0.0, "distance_to_the_valence_top_of_the_other_spin_eV": 0.03}, "ground_state": {"method": "r²SCAN+rVV10", "program": "dft", "energy_above_hull_meV_per_atom": 237, "magnetic_order": "ferromagnetic", "kind_of_order_is_decided_in_this_method": false}, "notes_on_the_results": {"notes": ["Holes, whose edge lies at the zone-boundary point k = (0.5, 0, 0): 14.0 mₑ at 3° from [10−1], 54 at 8° from b and 210 at 16° from [1−11], with a harmonic mean of 31.8. Their density-of-states mass, that of one band with both spins which would hold as many carriers as all their valleys do, is 9.93 mₑ. At the edge's own wavevector, the next band of its spin lies 0.35 eV lower. Among the states within 0.1 eV of the edge, that vertical distance falls to zero. The other spin's edge lies about 0.03 eV lower.", "HSE06 puts the valence top near k = (0.33, 0, 0.33), so the holes' masses may differ from these.", "The gap of these bands, 1.19 eV, is well under HSE06's, 2.92, but HSE06 can overstate the gaps of such compounds, so either may be the nearer.", "The remaining notes are on the crystal's structure and ground state.", "The magnetic order is undecided, since the lowest states are too close to rank with confidence.", "The gap depends on the order: in r²SCAN+rVV10 and on the same k-points, another state, with opposed spins and no net moment, has a gap that is 0.11 eV wider."], "on_the_method": {"known_error": "We have no test on magnets or on crystals of molecules or on bands as narrow as its electrons' and holes', whose masses depend strongly on the functional, and whose real carriers often hop as small polarons."}}, "run_times": {"this_property": ["r²SCAN+rVV10 single point with band energies, 4 runs (58 atoms, 80 k-points, spin-polarised): from 2.6 min (bands at 286 k-points) to 8.0 min (bands at 320 k-points) on 16 vCPUs (Intel Xeon), summing to 20 min.", "BoltzTraP2, band interpolation and Boltzmann transport (58 atoms, 12 bands, 288 irreducible k-points): 3 s on 4 vCPUs (AMD EPYC).", "Together these used 5.2 vCPU-hours."]}}